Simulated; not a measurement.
{"property": "capture of carriers at a defect's level", "host": "4H-SiC", "formula": "SiC", "space_group": "P6_3mc", "defect": "N on a site of C next to N on a site of C", "symbol": "N_C–N_C", "level": "(+2/+1)", "method": "Every value is calculated by DFT, and not measured, in a plane-wave PAW program. The cell has 160 sites, on r²SCAN's lattice. Each charge's start came from a search of many sites, shapes and spins in r²SCAN and HSE06, on an earlier build. HSE06 relaxed those starts. To find two states that a downhill path joins, one charge's structure is then given the other charge and relaxed. There is no spin–orbit coupling, dispersion term, vibrational entropy or narrowing of the gap by vibrations.", "no_result_in_HSE06": "N_C–N_C(+1) has a carrier that is spread over the cell. When the lowest N_C–N_C(+2) was given an electron, a carrier stayed spread over the cell as it relaxed. No two localised states with their level in the gap were obtained. So it has no curves, which doesn't show that the real defect lacks this level.", "run_times": ["HSE06 relaxation and search for lower electronic states in the DFT code, 3 runs (160 atoms): 22 to 42 s each on one H100."]}